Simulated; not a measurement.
{"formula": "Ca4EuO(BO3)3", "space_group": "Cm", "property": "band gap", "method": {"name": "HSE06, without phonons or spin–orbit coupling", "program": "dft", "known_error": "We have no test on trivalent europium, whose empty 4f level may set the gap, and in our tests on three chalcogenides of divalent europium, whose gaps start from 4f levels, HSE06 was 1 to 1.5 eV narrower than the measured gap."}, "notes": ["The least direct gap is taken within one spin.", "HSE06 with spin–orbit coupling isn't set up here for magnets.", "Spin–orbit coupling, which is left out, splits a partly filled f shell, and may change this gap markedly.", "Coordinates of k are in the reciprocal axes of the conventional cell.", "The remaining notes are on the crystal's structure and ground state.", "r²SCAN puts Eu's filled 4f levels too high, which narrows the gap of a compound of divalent Eu or closes it, and its volume can be 5% too small. It also binds trivalent Eu too weakly, by about 0.6 eV for each Eu atom beyond its usual error, in our test against measurement.", "r²SCAN can choose the wrong magnetic order, or give one to a crystal that really has none."], "caution": "The crystal's structure or ground state is in some doubt; see the notes after the results.", "structure": {"cell": {"a": 8.057, "b": 16.033, "c": 3.567, "beta": 101.4}, "sites": [["Ca", "4b", 0, 0.113, 0], ["Ca", "4b", 0.1246, 0.3168, 0.3321], ["Eu", "2a", 0.3587, 0, 0.6734], ["B", "2a", 0.7336, 0, 0.3737], ["B", "4b", 0.3123, 0.194, 0.7569], ["O", "2a", 0.1841, 0, 0.0874], ["O", "2a", 0.5586, 0, 0.2772], ["O", "4b", 0.1552, 0.17, 0.5595], ["O", "4b", 0.3283, 0.2687, 0.9503], ["O", "4b", 0.32, 0.4255, 0.4212], ["O", "4b", 0.4523, 0.1442, 0.756]], "relaxed_in": "r²SCAN", "starting_structure": "a calculated one from the Open Quantum Materials Database"}, "values": {"band_gap_eV": 3.48, "gap_type": "indirect", "valence_top_at": "Γ", "conduction_bottom_at": "zone-boundary point k = (0, 1, 0.5)", "least_direct_gap_eV": 3.57, "least_direct_gap_at": "Γ", "band_gap_with_spin_orbit_eV": null}, "ground_state": {"method": "r²SCAN", "program": "dft", "energy_above_hull_meV_per_atom": 0, "band_gap_eV": 0.61, "magnetic_order": "ferromagnetic", "kind_of_order_is_decided_in_this_method": false}, "notes_on_the_results": {"notes": ["Both edges belong to the majority spin.", "The remaining notes are on the crystal's structure and ground state.", "Its Eu has a moment of about 6 μB, which marks it as trivalent, or nearly so. The real trivalent ion has no moment in its ground state, since its orbital moment, which is left out here, cancels its spin. r²SCAN also puts its one empty majority-spin 4f level at or just above the Fermi level, which closes any real gap or makes it far too narrow.", "The magnetic order is undecided, since the lowest states are too close to rank with confidence."]}, "run_times": {"this_property": ["HSE06 single point with band energies (18 atoms, 45 k-points, bands at 8 k-points, spin-polarised): 98 s on 16 vCPUs (AMD EPYC)."]}}